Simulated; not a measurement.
{"material": "NaTaO₃/NaNb₀.₇₅Sb₀.₂₅O₃ on SrTiO₃(001)", "family": "junctions of perovskite oxides", "design": {"substrate": "SrTiO3", "face": "001", "first": "NaTaO3", "second": "NaNb0.75Sb0.25O3"}, "junction": "NaTaO₃/NaNb₀.₇₅Sb₀.₂₅O₃ on SrTiO₃(001)", "structure": "perovskite", "substrate": "SrTiO₃", "face": "(001)", "method": {"program": "dft", "version": "0.2.0 for most permittivities and relaxations of superlattices", "settings": "PAW at 520 eV. Each layer is relaxed in r²SCAN as a strained bulk crystal. Its band edges are those of a dielectric-dependent hybrid, which is PBE0 with its share of exact exchange set once to the inverse of the layer's electronic permittivity in r²SCAN. r²SCAN adds the shifts from a finer k-mesh and from spin–orbit coupling. The potentials at the atoms of an r²SCAN superlattice line up the two layers, whose middles are held while the interfaces relax, and the barriers are the mean of its two interfaces'."}, "check_against_measurements": {"summary": "The barrier for holes was compared with five measured junctions (Schafranek et al., 2011; Treske et al., 2015; Baniecki et al., 2017; Kim et al., 2019; Hoffmann et al., 2026), which are too few for a verdict. Two of the five are photoemission values that their authors think 0.3 and 0.4 eV too small, and two more junctions were left out since laboratories disagree. Its mean error was 0.58 eV in a value, more than the measured values' mean size of 0.34 eV, and 0.43 eV in a change between two junctions, which beats predicting no change (0.73 eV) only through one of the five. Two barriers calculated as 1.1 eV were measured as 0.16 and 0.30 eV, and one calculated as −0.54 eV as 0.15 eV. HSE06, which hadn't been chosen beforehand, did better on the same five, with 0.37 eV in a value and 0.16 eV in a change. The barrier for electrons did worse than predicting no change, with a mean error of 1.2 eV on six junctions, whose values were derived from valence offsets and gaps, or from tunnelling fits that their authors call underestimates (Kim et al., 2017 and 2019; Cho et al., 2021). Alloys and the gaps are unchecked.", "properties": {"barrier for holes": {"bar": "missed, with too few cases, an error in a change of 0.43 eV, against a bar of 0.35 and 0.73 for predicting no change, and an error in a value of 0.58 eV, against a bar of 0.17", "least_change_taken_as_resolved": "0.75 eV"}}, "failed": {"barrier for electrons": "an error in a change of 0.83 eV, against a bar of 0.13 and 0.27 for predicting no change"}}, "warnings": "An alloy is one small ordered cell, the interfaces are undoped, and the atoms don't vibrate. Whether a layer could be grown, or would relax its strain, separate or take another structure, is untested. Each bulk layer keeps a centre of inversion, so a ferroelectric is calculated unpolarised. The superlattice's free planes can polarise. In five junctions with a titanate, barring their moves in the plane changed the r²SCAN line-up by up to 0.05 eV. Relaxed in the DFT code's r²SCAN, eleven alloys' lattice constants lay from 0.1% below to 0.8% above the interpolated ones, so an alloy's strains can be out by that much. Two B cations in equal amounts are in rock-salt order, whose gap may be far from a random alloy's. The layers share an AO plane at one interface and a BO₂ plane at the other, and the barriers are the mean of the two. Those planes leave no charge even where the cations' valences differ, so any electron gas is left out.", "definitions": "The barrier for electrons is the second layer's conduction edge less the first's, and that for holes is the first's valence edge less the second's. Of the four methods, the last is the result, and the only one that the check against measurements speaks of. The substrate only sets the lattice in the plane. Strain is positive under tension, against a lattice that in an alloy is interpolated linearly between calculated ones.", "barriers_from_the_first_layer_into_the_second_eV": {"r²SCAN": {"electrons": -0.641, "holes": -0.032}, "HSE06": {"electrons": -0.726, "holes": -0.008}, "dielectric-dependent hybrid": {"electrons": -0.741, "holes": -0.063}, "that hybrid with spin–orbit coupling": {"electrons": -0.638, "holes": -0.068}}, "calculated_alignment": "between straddling and staggered, as one barrier is under 0.1 eV", "layers": [{"material": "NaTaO₃", "is_an_ordered_model_of_an_alloy": false, "strains_along_the_cell_vectors_in_the_plane_percent": [0.62, 0.62], "principal_strains_in_the_plane_percent": [0.62, 0.62], "strain_along_the_growth_percent": -0.06, "mean_bonds_A": {"Ta–O": 1.984}, "mean_B_O_B_angles_degrees": {"in the plane": 158.7, "across the plane": 157.6}, "electronic_permittivity_r2scan": 4.75, "share_of_exact_exchange": 0.211, "orbitals_of_the_edges_r2scan": {"valence": {"O 2p": 0.993}, "conduction": {"O 2p": 0.014, "Ta 5d": 0.986}}, "gap_eV": {"r²SCAN": 3.165, "HSE06": 4.148, "dielectric-dependent hybrid": 4.553, "that hybrid with spin–orbit coupling": 4.452}, "structure_before_relaxing_A": {"symbols": ["O", "O", "O", "O", "O", "O", "O", "O", "O", "O", "O", "O", "Ta", "Ta", "Ta", "Ta", "Na", "Na", "Na", "Na"], "cell": [[5.524, 0.0, 0.0], [0.0, 5.524, 0.0], [0.0, 0.0, 7.736289]], "positions": [[1.2429, 1.5191, -0.193383], [4.0049, 1.2429, 0.193383], [1.5191, 4.2811, -0.193383], [4.2811, 4.0049, 0.193383], [0.276234, 0.0, 1.934072], [2.485766, 2.762, 1.934072], [1.2429, 1.5191, 4.061527], [4.0049, 1.2429, 3.674761], [1.5191, 4.2811, 4.061527], [4.2811, 4.0049, 3.674761], [-0.276234, 0.0, 5.802216], [3.038234, 2.762, 5.802216], [0.0, 0.0, 0.0], [2.762, 2.762, 0.0], [0.0, 0.0, 3.868144], [2.762, 2.762, 3.868144], [2.762, 0.0, 1.934072], [0.0, 2.762, 1.934072], [2.762, 0.0, 5.802216], [0.0, 2.762, 5.802216]]}, "structure_after_relaxing_A": {"symbols": ["O", "O", "O", "O", "O", "O", "O", "O", "O", "O", "O", "O", "Ta", "Ta", "Ta", "Ta", "Na", "Na", "Na", "Na"], "cell": [[5.524, 0.0, 0.0], [0.0, 5.524, 0.0], [0.0, 0.0, 7.760217]], "positions": [[1.204579, 1.555827, 7.489258], [3.966579, 1.206173, 0.270959], [1.557421, 4.317827, 7.489258], [4.319421, 3.968173, 0.270959], [0.378922, 0.065236, 1.940054], [2.383078, 2.827236, 1.940054], [1.204579, 1.555827, 4.151068], [3.966579, 1.206173, 3.609149], [1.557421, 4.317827, 4.151068], [4.319421, 3.968173, 3.609149], [5.145078, -0.065236, 5.820163], [3.140922, 2.696764, 5.820163], [0.0, 0.0, 0.0], [2.762, 2.762, 0.0], [0.0, 0.0, 3.880108], [2.762, 2.762, 3.880108], [2.784828, -0.115817, 1.940054], [-0.022828, 2.646183, 1.940054], [2.739172, 0.115817, 5.820163], [0.022828, 2.877817, 5.820163]]}}, {"material": "NaNb₀.₇₅Sb₀.₂₅O₃", "is_an_ordered_model_of_an_alloy": true, "strains_along_the_cell_vectors_in_the_plane_percent": [0.89, 0.89], "principal_strains_in_the_plane_percent": [0.89, 0.89], "strain_along_the_growth_percent": -0.12, "mean_bonds_A": {"Nb–O": 1.985, "Sb–O": 1.983}, "mean_B_O_B_angles_degrees": {"in the plane": 158.1, "across the plane": 156.3}, "electronic_permittivity_r2scan": 4.94, "share_of_exact_exchange": 0.202, "orbitals_of_the_edges_r2scan": {"valence": {"O 2p": 0.995}, "conduction": {"O 2p": 0.015, "Nb 4d": 0.982}}, "gap_eV": {"r²SCAN": 2.493, "HSE06": 3.414, "dielectric-dependent hybrid": 3.748, "that hybrid with spin–orbit coupling": 3.746}, "structure_before_relaxing_A": {"symbols": ["O", "O", "O", "O", "O", "O", "O", "O", "O", "O", "O", "O", "Nb", "Nb", "Nb", "Sb", "Na", "Na", "Na", "Na"], "cell": [[5.524, 0.0, 0.0], [0.0, 5.524, 0.0], [0.0, 0.0, 7.701717]], "positions": [[1.2429, 1.5191, -0.192538], [4.0049, 1.2429, 0.192538], [1.5191, 4.2811, -0.192538], [4.2811, 4.0049, 0.192538], [0.276206, 0.0, 1.925429], [2.485794, 2.762, 1.925429], [1.2429, 1.5191, 4.043397], [4.0049, 1.2429, 3.65832], [1.5191, 4.2811, 4.043397], [4.2811, 4.0049, 3.65832], [-0.276206, 0.0, 5.776287], [3.038206, 2.762, 5.776287], [0.0, 0.0, 0.0], [2.762, 2.762, 0.0], [0.0, 0.0, 3.850858], [2.762, 2.762, 3.850858], [2.762, 0.0, 1.925429], [0.0, 2.762, 1.925429], [2.762, 0.0, 5.776287], [0.0, 2.762, 5.776287]]}, "structure_after_relaxing_A": {"symbols": ["O", "O", "O", "O", "O", "O", "O", "O", "O", "O", "O", "O", "Nb", "Nb", "Nb", "Sb", "Na", "Na", "Na", "Na"], "cell": [[5.524, 0.0, 0.0], [0.0, 5.524, 0.0], [0.00017, 0.005677, 7.733941]], "positions": [[1.199575, 1.566969, 7.462251], [3.961456, 1.203458, 0.278508], [1.562714, 4.326219, 7.455432], [4.324596, 3.962708, 0.271689], [0.389811, 0.064112, 1.934294], [2.352709, 2.839865, 1.937297], [1.212729, 1.552779, 4.162062], [3.9714, 1.218247, 3.568496], [1.55277, 4.31143, 4.165444], [4.311441, 3.976898, 3.571879], [5.134359, -0.058434, 5.799646], [3.171462, 2.689812, 5.796643], [-0.0, 0.0, 0.0], [2.762, 2.762, -0.0], [8.5e-05, 0.002839, 3.86697], [2.762085, 2.764839, 3.86697], [2.790165, -0.126111, 1.929852], [-0.03159, 2.63563, 1.928149], [2.734005, 0.131788, 5.804088], [0.031761, 2.894047, 5.805792]]}}], "superlattice": {"thicknesses_A": {"NaNb₀.₇₅Sb₀.₂₅O₃": 21.3, "NaTaO₃": 25.2}, "atoms_held": [1, 3, 6, 8, 11, 14, 17, 20, 23, 26, 29, 31, 34, 36, 39, 42, 45, 48, 51, 53, 56, 59, 63, 66, 70, 73, 76, 79, 82, 85, 89, 92, 95, 98, 102, 105, 108, 111, 115, 118], "structure_before_relaxing_A": {"symbols": ["O", "O", "O", "O", "O", "O", "O", "O", "O", "O", "O", "O", "O", "O", "O", "O", "O", "O", "O", "O", "O", "O", "O", "O", "O", "O", "O", "O", "O", "O", "O", "O", "O", "Nb", "Nb", "Nb", "Nb", "Nb", "Nb", "Nb", "Nb", "Sb", "Sb", "Sb", "Na", "Na", "Na", "Na", "Na", "Na", "Na", "Na", "Na", "Na", "Na", "O", "O", "O", "O", "O", "O", "O", "O", "O", "O", "O", "O", "O", "O", "O", "O", "O", "O", "O", "O", "O", "O", "O", "O", "O", "O", "O", "O", "O", "O", "O", "O", "O", "O", "O", "O", "O", "O", "O", "Ta", "Ta", "Ta", "Ta", "Ta", "Ta", "Ta", "Ta", "Ta", "Ta", "Ta", "Ta", "Ta", "Na", "Na", "Na", "Na", "Na", "Na", "Na", "Na", "Na", "Na", "Na", "Na", "Na"], "cell": [[5.524, 0.0, 0.0], [0.0, 5.524, 0.0], [0.000468, 0.015612, 46.489043]], "positions": [[1.199872, 1.576904, 46.217353], [1.199575, 1.566969, 7.462251], [1.199745, 1.572646, 15.196192], [3.961626, 1.209135, 8.012449], [3.961796, 1.214812, 15.74639], [1.563011, 4.336154, 46.210534], [1.562714, 4.326219, 7.455432], [1.562884, 4.331896, 15.189373], [4.324766, 3.968385, 8.00563], [4.324936, 3.974062, 15.739571], [0.389811, 0.064112, 1.934294], [0.389981, 0.069789, 9.668235], [0.390151, 0.075466, 17.402176], [2.352709, 2.839865, 1.937297], [2.352879, 2.845542, 9.671238], [2.353049, 2.851219, 17.405179], [1.212729, 1.552779, 4.162062], [1.212899, 1.558456, 11.896003], [1.213069, 1.564133, 19.629944], [3.9714, 1.218247, 3.568496], [3.97157, 1.223924, 11.302437], [3.97174, 1.229601, 19.036378], [1.55277, 4.31143, 4.165444], [1.55294, 4.317107, 11.899385], [1.55311, 4.322784, 19.633326], [4.311441, 3.976898, 3.571879], [4.311611, 3.982575, 11.30582], [4.311781, 3.988252, 19.039761], [5.134359, 5.465566, 5.799646], [5.134529, 5.471243, 13.533587], [3.171462, 2.689812, 5.796643], [3.171632, 2.695489, 13.530584], [3.171802, 2.701166, 21.264525], [-0.0, -0.0, 0.0], [0.00017, 0.005677, 7.733941], [0.00034, 0.011354, 15.467882], [2.76217, 2.767677, 7.733941], [2.76234, 2.773354, 15.467882], [8.5e-05, 0.002839, 3.86697], [0.000255, 0.008516, 11.600911], [0.000425, 0.014193, 19.334852], [2.762085, 2.764839, 3.86697], [2.762255, 2.770516, 11.600911], [2.762425, 2.776193, 19.334852], [2.790165, 5.397889, 1.929852], [2.790335, 5.403566, 9.663793], [2.790505, 5.409243, 17.397734], [5.49241, 2.63563, 1.928149], [5.49258, 2.641307, 9.66209], [5.49275, 2.646984, 17.396031], [2.734005, 0.131788, 5.804088], [2.734175, 0.137465, 13.538029], [0.031761, 2.894047, 5.805792], [0.031931, 2.899724, 13.539733], [0.032101, 2.905401, 21.273674], [1.205047, 1.571439, 22.937433], [1.205047, 1.571439, 30.69765], [1.205047, 1.571439, 38.457867], [3.967046, 1.221785, 23.479351], [3.967046, 1.221785, 31.239568], [3.967046, 1.221785, 38.999785], [3.966579, 1.206173, 0.270959], [1.557888, 4.333439, 22.937433], [1.557888, 4.333439, 30.69765], [1.557888, 4.333439, 38.457867], [4.319888, 3.983785, 23.479351], [4.319888, 3.983785, 31.239568], [4.319888, 3.983785, 38.999785], [4.319421, 3.968173, 0.270959], [0.37939, 0.080848, 25.148446], [0.37939, 0.080848, 32.908663], [0.37939, 0.080848, 40.66888], [2.383545, 2.842848, 25.148446], [2.383546, 2.842848, 32.908663], [2.383546, 2.842848, 40.66888], [1.205047, 1.571439, 27.35946], [1.205047, 1.571439, 35.119677], [1.205047, 1.571439, 42.879894], [3.967046, 1.221785, 26.817541], [3.967046, 1.221785, 34.577758], [3.967046, 1.221785, 42.337975], [1.557888, 4.333439, 27.35946], [1.557888, 4.333439, 35.119677], [1.557888, 4.333439, 42.879894], [4.319888, 3.983785, 26.817541], [4.319888, 3.983785, 34.577758], [4.319888, 3.983785, 42.337975], [5.145546, 5.474376, 21.268338], [5.145546, 5.474376, 29.028555], [5.145546, 5.474376, 36.788772], [5.145546, 5.474376, 44.548989], [3.14139, 2.712376, 29.028555], [3.14139, 2.712376, 36.788772], [3.14139, 2.712376, 44.548989], [0.000468, 0.015612, 23.208392], [0.000468, 0.015612, 30.968609], [0.000468, 0.015612, 38.728826], [2.762467, 2.777612, 23.208392], [2.762467, 2.777612, 30.968609], [2.762467, 2.777612, 38.728826], [2.762, 2.762, 0.0], [0.000468, 0.015612, 27.0885], [0.000468, 0.015612, 34.848717], [0.000468, 0.015612, 42.608934], [2.762468, 2.777612, 27.0885], [2.762467, 2.777612, 34.848717], [2.762468, 2.777612, 42.608934], [2.785295, 5.423795, 25.148446], [2.785295, 5.423795, 32.908663], [2.785295, 5.423795, 40.66888], [5.50164, 2.661795, 25.148446], [5.50164, 2.661795, 32.908663], [5.50164, 2.661795, 40.66888], [2.73964, 0.131429, 21.268338], [2.739639, 0.131429, 29.028555], [2.73964, 0.131429, 36.788772], [2.73964, 0.131429, 44.548989], [0.023296, 2.893429, 29.028555], [0.023296, 2.893429, 36.788772], [0.023296, 2.893429, 44.548989]]}, "structure_after_relaxing_A": {"symbols": ["O", "O", "O", "O", "O", "O", "O", "O", "O", "O", "O", "O", "O", "O", "O", "O", "O", "O", "O", "O", "O", "O", "O", "O", "O", "O", "O", "O", "O", "O", "O", "O", "O", "Nb", "Nb", "Nb", "Nb", "Nb", "Nb", "Nb", "Nb", "Sb", "Sb", "Sb", "Na", "Na", "Na", "Na", "Na", "Na", "Na", "Na", "Na", "Na", "Na", "O", "O", "O", "O", "O", "O", "O", "O", "O", "O", "O", "O", "O", "O", "O", "O", "O", "O", "O", "O", "O", "O", "O", "O", "O", "O", "O", "O", "O", "O", "O", "O", "O", "O", "O", "O", "O", "O", "O", "Ta", "Ta", "Ta", "Ta", "Ta", "Ta", "Ta", "Ta", "Ta", "Ta", "Ta", "Ta", "Ta", "Na", "Na", "Na", "Na", "Na", "Na", "Na", "Na", "Na", "Na", "Na", "Na", "Na"], "cell": [[5.524, 0.0, 0.0], [0.0, 5.524, 0.0], [0.000468, 0.015612, 46.489043]], "positions": [[1.204293, 1.575017, 46.211834], [1.199575, 1.566969, 7.462251], [1.198744, 1.573222, 15.197787], [3.961626, 1.209135, 8.012449], [3.960168, 1.213672, 15.746418], [1.5642, 4.335162, 46.208815], [1.562714, 4.326219, 7.455432], [1.563431, 4.332795, 15.191159], [4.324766, 3.968385, 8.00563], [4.325975, 3.972833, 15.739642], [0.385387, 0.063803, 1.929783], [0.389981, 0.069789, 9.668235], [0.385932, 0.076068, 17.404803], [2.3525, 2.838376, 1.940867], [2.352879, 2.845542, 9.671238], [2.355144, 2.851376, 17.406304], [1.212604, 1.552632, 4.16081], [1.212899, 1.558456, 11.896003], [1.210118, 1.565304, 19.628621], [3.972204, 1.218858, 3.569399], [3.97157, 1.223924, 11.302437], [3.968396, 1.227534, 19.041855], [1.553295, 4.312681, 4.163991], [1.55294, 4.317107, 11.899385], [1.552016, 4.323926, 19.631846], [4.312096, 3.977284, 3.572565], [4.311611, 3.982575, 11.30582], [4.31199, 3.987392, 19.045223], [5.134896, 5.46558, 5.799094], [5.134529, 5.471243, 13.533587], [3.170826, 2.690159, 5.796463], [3.171632, 2.695489, 13.530584], [3.167204, 2.704453, 21.263949], [0.00205, -0.00159, -0.004488], [0.00017, 0.005677, 7.733941], [-0.000216, 0.01142, 15.469301], [2.76217, 2.767677, 7.733941], [2.762418, 2.773384, 15.468447], [0.000267, 0.003029, 3.866438], [0.000255, 0.008516, 11.600911], [-0.001845, 0.014084, 19.33858], [2.762045, 2.765296, 3.866336], [2.762255, 2.770516, 11.600911], [2.760864, 2.776269, 19.337202], [2.791326, 5.402181, 1.932067], [2.790335, 5.403566, 9.663793], [2.787878, 5.409869, 17.399254], [5.492623, 2.636456, 1.931209], [5.49258, 2.641307, 9.66209], [5.493041, 2.64727, 17.39826], [2.734175, 0.13185, 5.803974], [2.734175, 0.137465, 13.538029], [0.031621, 2.893751, 5.805513], [0.031931, 2.899724, 13.539733], [0.030672, 2.900097, 21.270423], [1.203972, 1.572779, 22.942449], [1.205047, 1.571439, 30.69765], [1.204685, 1.571893, 38.457512], [3.966342, 1.226393, 23.484393], [3.967046, 1.221785, 31.239568], [3.966639, 1.221574, 39.00032], [3.963732, 1.204704, 0.270389], [1.553305, 4.332975, 22.937438], [1.557888, 4.333439, 30.69765], [1.558229, 4.333463, 38.457141], [4.315718, 3.987926, 23.480992], [4.319888, 3.983785, 31.239568], [4.320037, 3.983608, 39.000268], [4.323789, 3.963017, 0.265151], [0.37936, 0.080809, 25.151277], [0.37939, 0.080848, 32.908663], [0.380672, 0.080676, 40.667735], [2.385283, 2.845974, 25.140801], [2.383546, 2.842848, 32.908663], [2.383673, 2.843288, 40.670545], [1.202919, 1.574298, 27.356561], [1.205047, 1.571439, 35.119677], [1.205967, 1.57188, 42.881367], [3.964182, 1.221814, 26.816316], [3.967046, 1.221785, 34.577758], [3.968016, 1.223404, 42.335988], [1.55763, 4.334428, 27.357925], [1.557888, 4.333439, 35.119677], [1.559575, 4.334068, 42.88207], [4.319129, 3.984056, 26.816965], [4.319888, 3.983785, 34.577758], [4.320395, 3.9833, 42.337496], [5.140535, 5.480108, 21.276029], [5.146179, 5.475335, 29.028523], [5.145546, 5.474376, 36.788772], [5.141763, 5.474204, 44.543287], [3.139103, 2.712857, 29.026526], [3.14139, 2.712376, 36.788772], [3.14225, 2.709194, 44.554936], [-0.003, 0.018654, 23.210945], [0.000468, 0.015612, 30.968609], [0.000589, 0.015566, 38.728478], [2.76074, 2.780337, 23.204356], [2.762467, 2.777612, 30.968609], [2.762332, 2.777606, 38.729272], [2.762109, 2.761083, 0.001112], [-0.000729, 0.016705, 27.087555], [0.000468, 0.015612, 34.848717], [0.001619, 0.016049, 42.608036], [2.761459, 2.778663, 27.086459], [2.762467, 2.777612, 34.848717], [2.763295, 2.777873, 42.609837], [2.784054, 5.424563, 25.146136], [2.785295, 5.423795, 32.908663], [2.786862, 5.423351, 40.669792], [5.500145, 2.664074, 25.145172], [5.50164, 2.661795, 32.908663], [5.500305, 2.661107, 40.669672], [2.732567, 0.138705, 21.269592], [2.738518, 0.131946, 29.027228], [2.73964, 0.131429, 36.788772], [2.73913, 0.134737, 44.553268], [0.023733, 2.894095, 29.027378], [0.023296, 2.893429, 36.788772], [0.023162, 2.896944, 44.554225]]}}, "run_times": ["r²SCAN relaxation of a strained layer in the DFT code, 4 runs (20 atoms): 19 to 55 s each on 16 vCPUs (AMD EPYC).", "r²SCAN bands and permittivity of a strained layer in the DFT code, 2 runs (20 atoms): 45 to 84 s each on 16 vCPUs (AMD EPYC).", "r²SCAN, HSE06, dielectric-dependent hybrid and spin–orbit levels of a strained layer in the DFT code, 2 runs (20 atoms): 117 to 133 s each on 16 vCPUs (AMD EPYC).", "r²SCAN relaxation of the superlattice (120 atoms): 125 s on 16 vCPUs (AMD EPYC)."]}